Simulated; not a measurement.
{"formula": "InAsO3", "space_group": "R3m", "property": "large polarons", "method": {"name": "r²SCAN, by Fröhlich's model and Feynman's solution of it, from the band masses, the Born charges and the vibrations at Γ", "program": "our DFT code", "known_error": "In our tests on six simple semiconductors and halides, the electrons' coupling lay within 20% of the value that follows from measurements in five (listed by Devreese, arXiv:cond-mat/0004497) and was half of it in CuCl (whose measured phonon we took from memory), and holes, edges of d or f bands and compounds of Pb, Bi or Po weren't tested."}, "notes": ["Spin–orbit coupling is left out. Where an edge is made of the levels of In or As, other than s levels, it can change that carrier's mass severalfold, and the other values change with the mass.", "Masses are in electron masses, at the polar phonons' energy from each band edge, and α is the Fröhlich coupling. The model leaves out short-range forces, which can trap a carrier whatever its α.", "Here k is in the reciprocal vectors of the cell that is given.", "The remaining notes are on the crystal's structure and ground state.", "The gap in r²SCAN is typically 20 to 30% too narrow, by our tests."], "structure": {"cell": {"a": 5.813, "c": 7.986}, "sites": [["In", "3a", 0, 0, 0], ["As", "3a", 0, 0, 0.3554], ["O", "9b", 0.1885, 0.8115, 0.8898]], "relaxed_in": "r²SCAN", "starting_structure": "a calculated one from the Alexandria database"}, "values": {"electron_frohlich_coupling": 1.52, "electron_polaron_binding_meV": 98, "electron_polaron_mass_m_e": 0.65, "hole_frohlich_coupling": 3.43, "hole_polaron_binding_meV": 227, "hole_polaron_mass_m_e": 5.4, "mean_longitudinal_polar_phonon_meV": 63}, "ground_state": {"method": "r²SCAN", "program": "our DFT code", "energy_above_hull_meV_per_atom": 39, "magnetic_order": "none"}, "repeats": [{"of": "large polarons", "report": ["Large polarons: repeated with the electronic permittivity and Born charges from finite fields in VASP with r²SCAN, and the bands from VASP, at its own edges.", "ε∞ is 3.54 and ε₀ is 7.22, and 1/ε∞ − 1/ε₀, as a mean over directions, is 0.144. The longitudinal polar modes that screen most lie between 30 and 91 meV. One mean stands for them only roughly.", "Electrons, at Γ: the conductivity mass is 0.49, and α uses ⟨√m⟩² = 0.49. With a mean phonon of 63 meV, α is 1.51 and the length √(ħ/2mω) is 11.1 Å. The polaron is bound by 97.0 meV, and its mass is 0.64.", "Holes, at the zone-boundary point k = (0, 0, 1.5): the conductivity mass is 2.4, and α uses ⟨√m⟩² = 2.5. With a mean phonon of 63 meV, α is 3.42 and the length √(ħ/2mω) is 4.9 Å. The polaron is bound by 225 meV, and its mass is 5.4. So heavy a carrier, with so short a length, may really be a small polaron, which this model doesn't describe. Another valley at a point near k = (0.35, 0.35, 0), 0.12 eV further from the gap, is left out."]}], "notes_on_the_results": {"notes": ["ε∞ is 3.54 and ε₀ is 7.24, and 1/ε∞ − 1/ε₀, as a mean over directions, is 0.144. The longitudinal polar modes that screen most lie between 30 and 91 meV.", "Electrons, at Γ: the conductivity mass is 0.49, and α uses ⟨√m⟩² = 0.49. Summed over the polar modes, α is 1.52, and with a mean phonon of 63 meV the length √(ħ/2mω) is 11.1 Å. The polaron is bound by 97.8 meV, and its mass is 0.65.", "Holes, at the zone-boundary point k = (0, 0, 1.5): the conductivity mass is 2.4, and α uses ⟨√m⟩² = 2.5. Summed over the polar modes, α is 3.43, and with a mean phonon of 63 meV the length √(ħ/2mω) is 4.9 Å. The polaron is bound by 227 meV, and its mass is 5.4. So heavy a carrier, with so short a length, may really be a small polaron, which this model doesn't describe. Another valley at a point near k = (0.35, 0.35, 0), 0.12 eV further from the gap, is left out."]}, "run_times": {"this_property": ["Our DFT code, r²SCAN DFPT Γ-point phonons, permittivity and Born charges with their ground state (5 atoms, 112 k-points, further k-points of its own for the field's response): 25 s on 4 vCPUs (Intel Xeon 6975P-C).", "Our DFT code, r²SCAN single point with band energies, 5 runs (5 atoms, 112 k-points): from 5 s (bands at 15 k-points) to 7 s (bands at 56 k-points) on 4 vCPUs (AMD EPYC), summing to 28 s.", "Together these used 3.5 vCPU-minutes."]}}